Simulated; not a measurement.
{"formula": "ScV2Al20", "space_group": "Fd-3m", "property": "surface energy and work function", "of": {"face": "(1 0 0)", "terminations": ["Sc (out of ScAl4), with 4 Al at 0.94 Å beneath it as cut", "2 Al, with 4 Al (out of ScAl4) at 0.73 Å and 2 Al at 1.45 Å beneath it as cut"]}, "method": {"name": "r²SCAN on a slab", "program": "dft", "known_error": "In our r²SCAN tests, work functions were 0.2 eV too low on average and up to 0.7 (37 faces of 16 crystals), and five elements' mean surface energies within 21% of measurement; compounds' are untested."}, "notes": ["The surface stress is rough: in our test on one face of a metal, it went from 0.8 to 1.9 N/m with the mesh and the thickness.", "The cut isn't flat, but goes round some atoms.", "The slab's two sides differ, so its energy and stress are their means, and any pair of numbers is in the order of the terminations.", "The slab is bare and stoichiometric. A learned potential (PET-OMat) chose its cut and starting positions, from which r²SCAN relaxed it, with its middle held. A reconstruction may have been missed, and no other thickness was tried."], "values": {"mean_surface_energy_J_per_m2": 1.19, "work_function_eV": [4.02, 4.57], "mean_tensile_surface_stress_averaged_over_directions_N_per_m": 2.7, "outer_atoms_move_out_from_slab_middle_A": [{"Sc": -0.49}, {"Al": 0.04}]}, "structure": {"origin_choice": 2, "cell": {"a": 14.323}, "sites": [["Sc", "8a", 0.125, 0.125, 0.125], ["V", "16d", 0.5, 0.5, 0.5], ["Al", "16c", 0, 0, 0], ["Al", "48f", 0.4862, 0.125, 0.125], ["Al", "96g", 0.0594, 0.0594, 0.3244]], "relaxed_in": "r²SCAN", "starting_structure": "a measured one from the Crystallography Open Database", "slab": {"atoms": 92, "thickness_A": 14.3, "surface_cell": {"a": 10.13, "b": 10.13, "gamma": 90.0}}}, "ground_state": {"method": "r²SCAN", "program": "dft", "energy_above_hull_meV_per_atom": 17, "magnetic_order": "none"}, "notes_on_the_results": {"notes": ["The cut breaks 37.0 Al–Al (2.66 to 3.05 Å), 9.7 Sc–Al (3.10 to 3.15 Å) and 5.8 V–Al (2.54 to 2.79 Å) bonds per nm², for the two new faces together.", "Another cut of this face gives 1.16 J/m², as the mean of its two sides."]}, "run_times": {"this_property": ["The learned potential PET-OMat, first guess at the structure, which DFT may not use (46 atoms): 12 s on 4 vCPUs (AMD EPYC).", "The learned potential PET-OMat, screening and relaxations of candidate slabs, 5 runs: from 9 s (at most 112 atoms) to 4.4 min (at most 200 atoms, 5 faces) on 16 vCPUs, summing to 9.4 min.", "r²SCAN relaxation in a fixed cell, 5 runs (cell with vacuum): from 52 s (92 atoms, 16 k-points, 5 steps) to 3.3 min (138 atoms, 12 k-points, 5 steps) on 16 vCPUs (AMD EPYC), summing to 8.2 min.", "r²SCAN single point, 8 runs: from 53 s (46 atoms, 288 k-points) to 4.5 min (138 atoms, 24 k-points, cell with vacuum) on 16 vCPUs (AMD EPYC), summing to 13 min.", "Together these used 8.2 vCPU-hours.", "These runs were for 5 cuts of its faces together."]}}